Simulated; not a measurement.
{"formula": "ScAl3", "space_group": "Pm-3m", "property": "a calculation that gave no result", "of": {"calculation": "a search for hops corrected by DFT", "settings": {"ion": "Al", "by": "interstitial", "directions": 1}}, "method": {"name": "a search for hops corrected by DFT, for the crystal as relaxed in r²SCAN", "program": "UPET 0.3.1, and the DFT code"}, "caution": "The crystal's structure or ground state is in some doubt; see the notes after the results.", "structure": {"cell": {"a": 4.086}, "sites": [["Sc", "1a", 0, 0, 0], ["Al", "3c", 0, 0.5, 0.5]], "relaxed_in": "r²SCAN", "starting_structure": "a calculated one from the Materials Project"}, "ground_state": {"method": "r²SCAN", "program": "dft", "energy_above_hull_meV_per_atom": 0, "magnetic_order": "none"}, "notes_on_the_results": {"notes": ["No barrier is given for interstitial Al, since what the learned potential takes for a saddle is, in DFT, lower than the place that it leads from, so the true saddle wasn't found. The search ran in the learned potential PET-MAD, in a supercell of 64 atoms that repeats every 11.6 Å, with the crystal's lattice held. The interstitial is neutral, since the crystal is a metal. As the potential relaxes it, without DFT, the interstitial can rest in several forms. Form A is a pair of Al atoms 2.40 Å apart that share one Al site. Form B, which is 0.04 eV higher, is at (0.50, 0.50, 0.50), with 6 Al at 2.50 to 2.54 Å and 8 Sc at 3.36 to 3.60 Å. In r²SCAN, with the potential's correction for the cell's size, form B is the lowest, and form A is 0.15 eV higher. Energies are counted from the interstitial's lowest form, and the potential's values, with the same correction for the cell's size, are in brackets. Those, and the lengths of the hops, come from structures that the potential relaxed and DFT didn't. The interstitial's hop calculated in r²SCAN is one from form B to form A, in which 2 atoms move together, by 1.18 and 0.81 Å, with its saddle at 0.00 eV (0.04). For the lowest interstitial, DFT's energy is that of a structure which the potential relaxed and DFT didn't. The potential's own energies, on structures that it relaxed and DFT didn't, give 0.04 eV. Taken as they stand, DFT's give a path in all three directions at 0.15 eV, which includes 0.00 eV for the cell's size, from structures that the potential relaxed and DFT didn't. That figure fails a check, so it may be far off, and doesn't count as a value. In the supercell the potential has 0.06 eV for the saddle that limits its own easiest path, and on the same structures, with no atom moved, a second potential, PET-OMat, has −0.09 eV.", "The remaining notes are on the crystal's structure and ground state.", "Learned potentials relaxed some other structures of this formula and put them higher, and DFT didn't calculate them, so one may still be lower."]}, "run_times": {"this_calculation": ["The learned potential PET-MAD, relaxations and nudged elastic bands for an interstitial's hops (65 atoms, at least 1 path, minima and saddles relaxed again with 257 atoms): 55 s on 16 vCPUs (Intel Xeon).", "The learned potential PET-MAD, finite-difference Hessian to precondition DFT's steps, 3 runs (65 atoms): 46 to 49 s each on 4 vCPUs (AMD EPYC), summing to 2.4 min.", "r²SCAN single point, 5 runs (65 atoms, 4×4×4 k-mesh): 15 to 54 s each on 16 vCPUs (AMD EPYC), summing to 2.6 min.", "Together these used 67 vCPU-minutes."]}}